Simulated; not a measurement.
{"formula": "ZnGeAs2", "space_group": "R3m", "property": "surface energy and work function", "of": {"face": "(0 1 -1 2)", "terminations": ["2 As, with Ge at 0.77 Å beneath it as cut", "Zn, with Ge at 0.11 Å beneath it as cut"]}, "method": {"name": "r²SCAN on a slab", "program": "dft", "known_error": "In our r²SCAN tests, work functions were 0.2 eV too low on average and up to 0.7 (37 faces of 16 crystals), and five elements' mean surface energies within 21% of measurement; compounds' are untested."}, "notes": ["The surface stress is rough: in our test on one face of a metal, it went from 0.8 to 1.9 N/m with the mesh and the thickness.", "The cut breaks 3.6 Ge–As (2.54 Å) and 3.6 Zn–As (2.39 Å) bonds per nm², for the two new faces together.", "The slab's two sides differ, so its energy and stress are their means, and any pair of numbers is in the order of the terminations.", "The slab is bare and stoichiometric. A learned potential (PET-OMat) chose its cut and starting positions, from which r²SCAN relaxed it, with its middle held. A reconstruction may have been missed, and no other thickness was tried."], "values": {"mean_surface_energy_J_per_m2": 0.66, "work_function_eV": [5.59, 5.01], "mean_tensile_surface_stress_averaged_over_directions_N_per_m": 0.7, "outer_atoms_move_out_from_slab_middle_A": [{"As": {"least": -0.22, "greatest": 0.1}}, {"Zn": -0.58}]}, "structure": {"cell": {"a": 4.02, "c": 19.518}, "sites": [["Zn", "3a", 0, 0, 0], ["Ge", "3a", 0, 0, 0.4839], ["As", "3a", 0, 0, 0.362], ["As", "3a", 0, 0, 0.8699]], "relaxed_in": "r²SCAN", "starting_structure": "a calculated one from the Materials Project", "slab": {"atoms": 20, "thickness_A": 16.4, "surface_cell": {"a": 4.02, "b": 6.91, "gamma": 90.0}}}, "ground_state": {"method": "r²SCAN", "program": "dft", "energy_above_hull_meV_per_atom": 72, "magnetic_order": "none"}, "notes_on_the_results": {"notes": ["Another cut of this face gives 0.7 J/m², as the mean of its two sides.", "The remaining notes are on the crystal's structure and ground state.", "The crystal lies 72 meV per atom above another structure of this formula, a measured one (COD 2310650) in space group I-42d."]}, "run_times": {"this_property": ["The learned potential PET-OMat, first guess at the structure, which DFT may not use (4 atoms): 14 s on 4 vCPUs (Intel Xeon).", "The learned potential PET-OMat, screening and relaxations of candidate slabs, 3 runs (at most 112 atoms): from 38 s (1 face) to 3.1 min (12 faces) on 16 vCPUs, summing to 4.3 min.", "r²SCAN relaxation in a fixed cell (8 atoms, 81 k-points, cell with vacuum, 5 steps): 26 s on 4 vCPUs (Intel Xeon).", "r²SCAN relaxation in a fixed cell, 4 runs (cell with vacuum): from 60 s (20 atoms, 81 k-points, 6 steps) to 3.9 min (40 atoms, 30 k-points, 7 steps) on 16 vCPUs (Intel Xeon), summing to 9.6 min.", "r²SCAN single point, 4 runs: from 24 s (8 atoms, 196 k-points, cell with vacuum) to 1.9 min (4 atoms, 2,240 k-points) on 4 vCPUs (Intel Xeon), summing to 5.0 min.", "r²SCAN single point, 6 runs: from 42 s (8 atoms, 1,120 k-points) to 4.5 min (40 atoms, 56 k-points, cell with vacuum) on 16 vCPUs (Intel Xeon), summing to 13 min.", "Together these used 7.6 vCPU-hours.", "These runs were for 5 cuts of its faces together."]}}